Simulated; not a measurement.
{"formula": "Ca3TeS2", "space_group": "P-3m1", "property": "relaxed structure and formation energy", "method": {"name": "r²SCAN+rVV10", "program": "dft", "known_error": "On compounds with a large volume per atom in our tests, it missed measured formation enthalpies by 0.06 eV per atom and volumes by 1.7% on average. Its competing phases and elements may have used any of our builds. Put on one zero, their energies agreed within 0.13 meV per atom in nine of ten, but about one magnetic run in fifty ended in another state."}, "notes": ["A learned potential took the relaxation's first steps, and DFT finished it. No distortion of lower symmetry was looked for, except any that an order of spins or orbitals brings, so the crystal may be unstable against one.", "The values with spin–orbit coupling rest on a further run, with no atom moved. All the others leave it out.", "The hull is built from a list of measured and predicted phases of these elements, in the same method. Most of those were relaxed by a learned potential and then loosely by DFT, which in a few left the potential's cell as it was.", "A label such as Ca1 counts that element's sites, in the structure's order.", "The formation energy is relative to fcc Ca, trigonal Te and orthorhombic S₈.", "Our list of phases has no other structure of this formula, so none was compared.", "The gap in r²SCAN+rVV10 is typically 20 to 30% too narrow, by our tests.", "With spin–orbit coupling a gap in r²SCAN+rVV10 is usually too narrow, so it needn't be nearer the real one than the gap without."], "values": {"formation_energy_eV_per_atom": -2.253, "energy_above_hull_meV_per_atom": 46, "cohesive_energy_eV_per_atom": 4.8, "band_gap_eV": 1.54, "gap_is_direct": false, "least_direct_gap_eV": 2.42, "density_g_per_cm3": 3.37, "volume_Å3_per_atom": 25.64, "magnetic_order": "none", "formation_energy_with_spin_orbit_eV_per_atom": -2.25, "band_gap_with_spin_orbit_eV": 1.3, "least_direct_gap_with_spin_orbit_eV": 2.37, "dimensions_of_bonding": 3, "is_polar": false, "nearest_neighbours_Å": {"Ca–S": 2.88, "Ca–Te": 3.09}, "neighbours": {"Ca1": "6 S at 2.88 Å [CaS₆ octahedron]", "Ca2": "3 S at 2.88 Å and 3 Te at 3.09 Å [CaS₃Te₃ octahedron, angles 85 to 92°]", "Te": "6 Ca at 3.09 Å", "S": "6 Ca at 2.88 Å"}, "shortest_distances_of_other_pairs_Å": {"Ca–Ca": 3.99}, "lowest_mixture_of_other_formulas": [{"formula": "CaS", "space_group": "Fm-3m", "share_of_atoms": 0.667, "formation_energy_eV_per_atom": -2.485, "structure_is_from": "the Materials Project"}, {"formula": "CaTe", "space_group": "Fm-3m", "share_of_atoms": 0.333, "formation_energy_eV_per_atom": -1.927, "structure_is_from": "the Materials Project"}], "energy_above_that_mixture_meV_per_atom": 46}, "structure": {"cell": {"a": 4.16, "c": 10.266}, "sites": [["Ca", "1a", 0, 0, 0], ["Ca", "2d", "1/3", "2/3", 0.3102], ["Te", "1b", 0, 0, 0.5], ["S", "2d", "1/3", "2/3", 0.8445]], "relaxed_in": "r²SCAN+rVV10", "before_relaxation": {"source": "a calculated one from the Open Quantum Materials Database", "space_group": "P-3m1", "cell": {"a": 4.18, "c": 10.339}, "sites": [["Ca", "1a", 0, 0, 0], ["Ca", "2d", "1/3", "2/3", 0.3103], ["Te", "1b", 0, 0, 0.5], ["S", "2d", "1/3", "2/3", 0.8443]]}}, "notes_on_the_results": {"notes": ["Through its 6 S, Ca1 shares edges with 12 Ca, and corners with 6 Ca (Ca–S–Ca 180°). Through its 3 Te and 3 S, Ca2 shares edges with 12 Ca, and corners with 6 Ca (Ca–S/Te–Ca 180°).", "No moments survive from a start with parallel spins.", "The band gap is indirect, from Γ to M. The least direct gap lies at M."]}, "run_times": {"relaxation_and_ground_state": ["The learned potential PET-MAD, first guess at the structure, which DFT may not use (6 atoms): 16 s on 4 vCPUs (AMD EPYC).", "r²SCAN+rVV10 single point, 3 runs (6 atoms): from 6 s (50 k-points) to 8 s (72 k-points, spin-polarised) on 4 vCPUs (AMD EPYC), summing to 21 s.", "r²SCAN+rVV10 relaxation (6 atoms, 72 k-points, 5 steps): 9 s on 4 vCPUs (AMD EPYC).", "r²SCAN+rVV10 single point with band energies, 2 runs (6 atoms, 72 k-points): 8 s (bands at 11 k-points) and 13 s (bands at 58 k-points) on 4 vCPUs (AMD EPYC).", "r²SCAN+rVV10+SOC single point with band energies (6 atoms, 50 k-points, bands at 9 k-points): 10 s on 4 vCPUs (AMD EPYC).", "r²SCAN+rVV10+SOC single point with band energies (6 atoms, 50 k-points, with a search for the band edges over many further k-points): 7 s on 16 vCPUs (AMD EPYC).", "Together these used 7.0 vCPU-minutes."]}}